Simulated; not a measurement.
{"material": "A free film of θ (C2/m) Al2O3 with (-201) faces, 6 layers of cations thick, in a 2×1 cell, at its crystal's own lattice, with 4 × (H2O taken up) on each face of the cell", "series": ["A free film of θ (C2/m) Al2O3 with (-201) faces, 6 layers of cations thick, in a 2×1 cell, at its crystal's own lattice, with n × (H2O taken up) on each face of the cell. What changes is the number n.", "A free film of θ (C2/m) Al2O3 with (-201) faces, 6 layers of cations thick, in a 2×1 cell, at its crystal's own lattice, with both faces ended alike. What changes is the ending."], "method": "Plane-wave PAW DFT in VASP 6.6.1, with static nuclei and a 600 eV cutoff, on a neutral periodic film of Al24O44H16 with 14 Å of vacuum and a dipole correction. It was cut from the crystal's r²SCAN+rVV10 structure (indexed on a cell of 11.771, 2.904 and 5.610 Å at 90.0°, 104.0° and 90.0°), with a face of 5.807 × 7.225 Å at 78.4°. Energies are on a 3×1 k-mesh that is shifted off Γ. Levels are on a 2×2 one with Γ, which can miss a band's edge, and so are HSE06's energies, as differences from r²SCAN+rVV10's. One-shot HSE06 is HSE06's energy and levels on r²SCAN+rVV10's orbitals, without self-consistency. There is no vibrational energy, substrate or electrode. The learned potential PET-MAD, with an electrostatic term of ours, relaxed 780 arrangements of a face on 1 cut of the crystal, with the inside held, and then 48 whole films. With its steps, r²SCAN+rVV10 relaxed 4 structures, and this is the lowest that keeps the phase. The others ended +0.01, +0.02 and +0.02 eV from it. No larger cell was searched, and no other phase unless the film fell into it. Its cations were cut only as they can be in the face's smallest cell. Every atom was free, with no symmetry. The other functionals' values are single points on that structure and on its crystal's. By our own marks, a film keeps its phase if at most a twentieth of its middle layers' bonds break, as few are new, and as vectors they lie within 0.35 Å of the crystal's on average. A bond that moves by over 1.2 Å counts as broken.", "known_errors": ["r²SCAN+rVV10's adsorption energies of water, with no vibrations, against 10 heats measured on oxides' powders: 39% off on average (our mark is 25%), and 10 are too large in size; the changes between them are 59% off (mark 50%), and 26 of 33 go the right way. This missed our marks.", "r²SCAN+rVV10's adsorption energies of water and ammonia, with no vibrations, against 6 from thermal desorption off single faces of TiO2 and MgO: 24% off on average (our mark is 25%), and 5 are too large in size; the changes between them are 40% off (mark 50%), and 6 of 6 go the right way. This met our marks.", "r²SCAN+rVV10's surface energies with water, against 7 measured on powders: 62% off on average (our mark is 25%), and 0 are too large in size; the changes between them are 92% off (mark 50%), and 13 of 17 go the right way. This missed our marks.", "The crystals' ionisation energies in HSE06, one-shot or self-consistent, against 9 from photoemission on oxides and GaN: 7% off on average (our mark is 10%), and 3 are too large in size; the changes between them are 71% off (mark 50%), and 24 of 27 go the right way. This missed our marks.", "A search with twice the effort, from another seed, found a lower form, by over 0.02 J/m², in 3 of 34 films with an ending or moved ions that keep their phase. The largest gain was 0.09 J/m², or 8% of their mean surface energy.", "The records give the forms so found, but a film with no such start may have missed as much.", "With hydrogen on the faces, the levels depend on which of several nearly tied arrangements is lowest. In 33 of our first 94 watered films with several forms, those within 0.1 eV of each other differed by over 0.5 eV in the vacuum's step, and by up to 1.9 eV, or 30% of an ionisation energy.", "In PBEsol, Quantum ESPRESSO's energies for each area differ from VASP's by 1.1% on average, in 82 of our bare films.", "On average over the 27 of our bare Al2O3 films that had both, one-shot HSE06 differs from self-consistent HSE06 by 0.2% in the energy for each area, +0.06 eV (+0.8%) in the ionisation energy and -0.01 eV (-0.2%) in the gap."], "doubts": ["Some of these results are doubtful; see the notes after them."], "thickness_at_the_crystal's_density_nm": 1.36, "r²SCAN+rVV10_phase": "Of the 56 bonds that its middle has as cut, it has broken 0, and it has made 0 new. As vectors they lie 0.01 Å from the crystal's. The coordination there is 4.9. So it keeps its phase.", "energies": {"about": "The film's energy over that of its crystal and the gases, for the area of its two faces, so it's their mean. The cell takes up 8 H2O, as free molecules at 0 K.", "surface_energy_J_per_m2": {"r²SCAN+rVV10": -0.814, "r²SCAN": -0.833, "PBEsol": -0.905, "LDA": -1.253, "one-shot HSE06": -0.729}, "the_compound's_usual_phase": "α (corundum, R-3c)", "the_film's_energy_over_that_phase's_crystal_and_the_gases_meV_per_cation": {"r²SCAN+rVV10": -97.1, "r²SCAN": -123.4, "PBEsol": -98.9, "LDA": -140.0, "one-shot HSE06": -110.6}, "its_own_crystal's_part_of_that_meV_per_cation": {"r²SCAN+rVV10": 76.9, "r²SCAN": 54.6, "PBEsol": 94.7, "LDA": 127.8, "one-shot HSE06": 45.1}, "coverage": "9.73 × (H2O taken up) per nm²", "energy_of_the_change_from_the_bare_film_eV": {"for": "each (H2O taken up)", "r²SCAN+rVV10": -1.566, "r²SCAN": -1.445, "PBEsol": -1.408, "LDA": -1.734, "one-shot HSE06": -1.273, "methods_agree_on_the_sign": "yes"}}, "r²SCAN+rVV10_stress": {"about": "The film's stress beyond its crystal's, as the mean of its two faces. It's positive where a face would shrink, and x is along the cell's first axis.", "surface_stress_N_per_m": {"xx": 0.31, "yy": 0.44, "xy": -0.02}}, "levels_eV": {"the_top's_vacuum_over_the_bottom's": {"r²SCAN+rVV10": 0.0, "r²SCAN": 0.0, "PBEsol": 0.0, "LDA": 0.0}, "about_the_edges": "Against the vacuum beside each face. The film's own edges are its last filled and first empty levels, wherever in the film they lie. The crystal's edges are those of the bulk, placed by the mean potential at the middle layers' cations, so they leave out surface states and confinement.", "the_film's_own_edges": {"r²SCAN+rVV10": {"top": {"ionisation_energy": 6.99, "electron_affinity": 1.5}, "bottom": {"ionisation_energy": 6.99, "electron_affinity": 1.49}, "gap": 5.5}, "one-shot HSE06": {"top": {"ionisation_energy": 7.84, "electron_affinity": 1.32}, "bottom": {"ionisation_energy": 7.83, "electron_affinity": 1.32}, "gap": 6.52}}, "the_crystal's_edges": {"r²SCAN+rVV10": {"top": {"ionisation_energy": 6.96, "electron_affinity": 1.39}, "bottom": {"ionisation_energy": 6.95, "electron_affinity": 1.39}, "gap": 5.56}, "one-shot HSE06": {"top": {"ionisation_energy": 7.8, "electron_affinity": 1.23}, "bottom": {"ionisation_energy": 7.8, "electron_affinity": 1.23}, "gap": 6.57}}, "change_in_the_crystal's_ionisation_energy_from_the_bare_film_as_the_faces'_mean": {"r²SCAN+rVV10": -1.3, "one-shot HSE06": -1.3, "methods_agree_on_the_sign": "yes"}}, "r²SCAN+rVV10_structure": {"about": "Coordinations are Hoppe's effective ones, with their weighted bond lengths. An anion's charge is Bader's, with its hydrogens'. A face's anions are those down to 1.2 Å under its outer layer of cations.", "space_group_within_0.05_A": "P-1", "its_cut_leaves_two_like_faces": true, "the_crystal": {"coordination": 4.9, "bond_A": 1.85, "bader_charge_e": 2.5, "anions": ["8 O on 3 cations at 1.81 Å, -1.66 e", "4 O on 4 cations at 1.93 Å, -1.68 e"]}, "layers_of_cations_from_the_top": {"coordination": [4.9, 4.9, 4.9, 4.9, 4.9, 4.9], "bond_A": [1.844, 1.847, 1.851, 1.851, 1.847, 1.844], "bader_charge_e": [2.5, 2.5, 2.5, 2.5, 2.5, 2.5]}, "each_face's_anions_and_any_foreign_ones_inside": {"top": ["4 O on 3 cations at 1.81 Å, -1.66 e", "2 OH on 1 cation at 1.75 Å, -0.81 e", "2 OH on 3 cations at 1.96 Å, -0.88 e", "2 OH2 on 0 cations, +0.00 e"], "bottom": ["4 O on 3 cations at 1.81 Å, -1.66 e", "2 OH on 1 cation at 1.75 Å, -0.81 e", "2 OH on 3 cations at 1.96 Å, -0.88 e", "2 OH2 on 0 cations, +0.00 e"]}, "cell_A": [[5.807, 0.0, 0.0], [1.452, 7.078, 0.0], [0.0, 0.0, 31.0]], "fractional_positions": {"H": "0.9416 0.7528 0.7739; 0.4416 0.7528 0.7739; 0.2523 0.2869 0.7702; 0.7523 0.2869 0.7702; 0.3582 0.4665 0.7650; 0.8582 0.4665 0.7650; 0.4254 0.2814 0.7085; 0.9254 0.2814 0.7085; 0.9806 0.0973 0.2915; 0.4806 0.0973 0.2915; 0.0478 0.9123 0.2350; 0.5479 0.9123 0.2350; 0.1538 0.0918 0.2298; 0.6537 0.0918 0.2298; 0.4645 0.6259 0.2261; 0.9645 0.6259 0.2261", "O": "0.3957 0.3273 0.7618; 0.8957 0.3273 0.7618; 0.8078 0.7184 0.7598; 0.3078 0.7184 0.7598; 0.1014 0.5962 0.6875; 0.6014 0.5962 0.6875; 0.2660 0.9395 0.6773; 0.7660 0.9395 0.6773; 0.4319 0.2745 0.6764; 0.9319 0.2745 0.6764; 0.8750 0.5019 0.6150; 0.3750 0.5019 0.6150; 0.2074 0.1714 0.6142; 0.7074 0.1714 0.6142; 0.0414 0.8371 0.6072; 0.5414 0.8371 0.6072; 0.4818 0.0739 0.5389; 0.9818 0.0739 0.5389; 0.8152 0.7404 0.5320; 0.3152 0.7404 0.5320; 0.1473 0.4119 0.5315; 0.6473 0.4119 0.5315; 0.7585 0.9669 0.4685; 0.2585 0.9669 0.4685; 0.0907 0.6384 0.4680; 0.5906 0.6384 0.4680; 0.9241 0.3049 0.4611; 0.4241 0.3049 0.4611; 0.3647 0.5417 0.3927; 0.8647 0.5417 0.3927; 0.1986 0.2074 0.3858; 0.6986 0.2074 0.3858; 0.5310 0.8770 0.3850; 0.0310 0.8769 0.3850; 0.9741 0.1043 0.3236; 0.4740 0.1043 0.3236; 0.1398 0.4392 0.3227; 0.6398 0.4392 0.3227; 0.3045 0.7826 0.3125; 0.8045 0.7826 0.3125; 0.0983 0.6603 0.2402; 0.5983 0.6604 0.2402; 0.0104 0.0515 0.2382; 0.5104 0.0515 0.2382", "Al": "0.3204 0.7189 0.7034; 0.8204 0.7189 0.7034; 0.9919 0.0353 0.6468; 0.4919 0.0353 0.6468; 0.1487 0.4071 0.6459; 0.6487 0.4071 0.6459; 0.8200 0.7227 0.5896; 0.3200 0.7227 0.5896; 0.2029 0.1897 0.5565; 0.7029 0.1897 0.5565; 0.8738 0.5057 0.5001; 0.3738 0.5057 0.5001; 0.0320 0.8731 0.4999; 0.5320 0.8731 0.4999; 0.2030 0.1892 0.4435; 0.7030 0.1892 0.4435; 0.0861 0.6561 0.4104; 0.5861 0.6561 0.4104; 0.2573 0.9718 0.3541; 0.7573 0.9718 0.3541; 0.9139 0.3435 0.3532; 0.4139 0.3435 0.3532; 0.0854 0.6599 0.2967; 0.5854 0.6599 0.2967"}}, "notes_on_the_results": {"doubts": ["Some of its molecules are on no cation, and can turn at little cost, so its levels and the vacuum's step are those of just one of many nearly tied arrangements."]}, "run_times": ["a crystal's r²SCAN+rVV10 relaxation in VASP, with steps from PET-MAD (10 atoms): 394 s on 16 vCPUs (Intel Xeon).", "a search of the faces with the learned potential PET-MAD, 5 runs (30 to 84 atoms): 176 to 869 s each on 16 vCPUs (AMD EPYC, Intel Xeon).", "a film's r²SCAN+rVV10 relaxation in VASP, with steps from PET-MAD (30 atoms): 512 s on 16 vCPUs (AMD EPYC).", "a film's r²SCAN+rVV10 relaxation in VASP, with steps from PET-MAD, 4 runs (84 atoms): 511 to 782 s each on 32 vCPUs (AMD EPYC, Intel Xeon).", "relaxations with the learned potential PET-MAD (84 atoms): 33 s on 8 vCPUs (AMD EPYC).", "a film's single points in VASP, in r²SCAN+rVV10, r²SCAN, PBEsol and the LDA, with Bader's charges by critic2 (84 atoms): 953 s on 32 vCPUs (AMD EPYC).", "a film's one-shot HSE06 single point in VASP, after one in r²SCAN+rVV10, 2 runs (30 to 84 atoms): 173 to 1,268 s each on 16 vCPUs (AMD EPYC, Intel Xeon).", "a crystal's single points in VASP, in r²SCAN+rVV10, r²SCAN, PBEsol and the LDA, with Bader's charges by critic2, 3 runs (10 to 20 atoms): 135 to 313 s each on 8 vCPUs (AMD EPYC).", "a crystal's one-shot HSE06 single point in VASP, after one in r²SCAN+rVV10 (20 atoms): 96 s on 16 vCPUs (AMD EPYC).", "a crystal's single points in VASP, in r²SCAN+rVV10, r²SCAN, PBEsol and the LDA, with Bader's charges by critic2 (10 atoms): 132 s on 16 vCPUs (AMD EPYC).", "a crystal's one-shot HSE06 single point in VASP, after one in r²SCAN+rVV10, 3 runs (10 atoms): 79 to 212 s each on 8 vCPUs (AMD EPYC).", "a crystal's r²SCAN+rVV10 relaxation in VASP, with steps from PET-MAD (10 atoms): 409 s on 8 vCPUs (AMD EPYC).", "a film's single points in VASP, in r²SCAN+rVV10, r²SCAN, PBEsol and the LDA, with Bader's charges by critic2 (30 atoms): 308 s on 16 vCPUs (AMD EPYC).", "a film's HSE06 single point in VASP, after one in r²SCAN+rVV10 (30 atoms): 733 s on 32 vCPUs (AMD EPYC).", "a crystal's HSE06 single point in VASP, after one in r²SCAN+rVV10 (10 atoms): 370 s on 16 vCPUs (AMD EPYC).", "a molecule's r²SCAN+rVV10 relaxation in VASP, and its single points in the other functionals (3 atoms): 457 s on 16 vCPUs (AMD EPYC)."]}